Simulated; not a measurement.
{"formula": "Tl2Hg3Se4", "space_group": "C2/c", "property": "relaxed structure and ground state", "method": {"name": "LDA", "program": "dft", "in_general": "The crystal is relaxed with density functional theory in a plane-wave PAW code, using LDA, the local density approximation, with spin. DFT starts from a learned potential's guess (PET-MAD or PET-OMat) where that lies near the starting structure, and from the starting structure too where the guess goes far. A few collinear magnetic orders are tried wherever a moment survives, and the relaxation keeps the starting symmetry unless such an order lowers it. All this is at 0 K, for perfectly ordered crystals, without zero-point energy, spin–orbit coupling, a Hubbard U or long-range dispersion forces.", "caveats": ["Spin–orbit coupling, which is left out, may narrow or close this gap. In our tests on 202 insulators with thallium, pooled over methods from PBE and r²SCAN to hybrids and G₀W₀, it took 0.15 eV off the gap in the median, and up to 1.0.", "Its PAW files were made for PBE, and in tests two programs' LDA formation energies typically differed by 0.01 eV per atom, and by 0.02 in oxides."]}, "structure": {"cell": {"a": 11.676, "b": 6.924, "c": 12.837, "beta": 117.27}, "sites": [["Tl", "8f", 0.1611, 0.085, 0.0442], ["Hg", "4e", 0, 0.1394, 0.25], ["Hg", "8f", 0.0586, 0.3751, 0.6508], ["Se", "8f", 0.1047, 0.3642, 0.4372], ["Se", "8f", 0.1886, 0.0975, 0.7692]], "relaxed_in": "LDA", "starting_structure": "a measured one from the Crystallography Open Database", "before_relaxation": {"space_group": "C2/c", "cell": {"a": 11.977, "b": 6.926, "c": 13.203, "beta": 116.36}, "sites": [["Tl", "8f", 0.1648, 0.0865, 0.0456], ["Hg", "4e", 0, 0.1338, 0.25], ["Hg", "8f", 0.0625, 0.3835, 0.6529], ["Se", "8f", 0.0972, 0.3621, 0.4309], ["Se", "8f", 0.1828, 0.1018, 0.7631]]}}, "values": {"volume_Å3_per_atom": 25.62, "density_g_per_cm3": 9.55, "formation_energy_eV_per_atom": -0.224, "band_gap_eV": 0.74, "least_direct_gap_eV": 0.78, "magnetic_order": "none"}, "measured": ["Measured at an unlisted temperature: a = 11.977 Å, b = 6.926 Å, c = 13.203 Å and β = 116.36° (Johnsen et al., Chemistry of Materials, 2011; COD 4000818). The relaxed volume is 6.0% smaller. In the measured cell, the relaxed fractional coordinates put every atom within 0.10 Å of its measured place."], "notes_on_the_results": {"notes": ["Relaxed Tl₂Hg₃Se₄: space group C2/c, 18 atoms in the primitive cell, 25.62 Å³ per atom, 9.55 g/cm³", "Neighbours: Tl has 4 Se at 3.03 to 3.34 Å, 1 Hg at 3.32 Å and 2 Tl at 3.59 and 3.60 Å [TlSe₄, all to one side, with angles of 64 to 155°; 2 more Se at 3.69 to 3.76 Å]. Hg1 has 4 Se (2 at 2.65 and 2 at 2.66 Å) [HgSe₄ tetrahedron, angles 104 to 118°]. Hg2 has 4 Se (2 at 2.49, 1 at 3.03 and 1 at 3.06 Å, the nearest two 164° apart) and 1 Tl at 3.32 Å [HgSe₄, with angles of 77 to 164°]. Se1 has 3 Hg (1 at 2.49, 1 at 2.65 and 1 at 3.03 Å, the nearest two 94° apart) and 2 Tl at 3.04 and 3.34 Å. Se2 has 3 Hg (1 at 2.49, 1 at 2.66 and 1 at 3.06 Å, the nearest two 100° apart) and 2 Tl at 3.03 and 3.13 Å. The shortest Hg–Hg distance is 3.40 Å.", "Formation energy: −0.224 eV per atom, from hcp Tl (space group P6_3/mmc), solid Hg (space group R-3m) and trigonal Se (space group P3_121).", "Magnetism: no moments survive from a start with parallel spins.", "Band gap (LDA): 0.74 eV, indirect, from the zone-boundary point k = (1, 0, −0.5) to Γ. The least direct gap is 0.78 eV, at Γ. Spin–orbit coupling, which is left out, may narrow or close this gap. In our tests on 202 insulators with thallium, pooled over methods from PBE and r²SCAN to hybrids and G₀W₀, it took 0.15 eV off the gap in the median, and up to 1.0. Here k is in the reciprocal axes of the conventional cell."]}, "run_times": {"this_calculation": ["LDA single point (18 atoms, 24 k-points, spin-polarised): 28 s on 4 vCPUs (AMD EPYC).", "LDA single point (18 atoms, 120 k-points): 16 s on 16 vCPUs (AMD EPYC).", "LDA relaxation, 3 runs (18 atoms): from 16 s (50 k-points, 7 steps) to 35 s (96 k-points, 2 steps) on 16 vCPUs (AMD EPYC), summing to 70 s.", "LDA single point with band energies, 2 runs (18 atoms, 64 k-points): 7 s (bands at 25 k-points) and 16 s (bands at 103 k-points) on 16 vCPUs (AMD EPYC).", "Together these used 31 vCPU-minutes."]}}